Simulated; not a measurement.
{"material": "Mo₅Si₃ on GaN(10-10)", "family": "contacts to nitride semiconductors", "design": {"semiconductor": "GaN", "face": "(10-10)", "contact": "Mo5Si3"}, "name": "Mo₅Si₃ on GaN(10-10)", "semiconductor": "GaN", "semiconductor_face": "(10-10)", "contact": "Mo5Si3", "contact_structure": "relaxed from COD 1537674", "contact_space_group": "I4/mcm", "spin": "none, so any magnetic order is left out", "terminating_element": null, "segregated_element": null, "method": "Periodic cells of alternating semiconductor and contact, each with two interfaces and its own orientation of the contact, which takes the strain. The learned potential PET-MAD chose each cell's endings and arrangement. Our DFT code then relaxed all but the semiconductor's middle in r²SCAN (PAW, 480 eV). A barrier joins r²SCAN's Fermi level to the bulk's HSE06 band edges through the electrostatic potential in that middle, with spin–orbit coupling in the valence edge. It and the interface energy are means of the cell's two interfaces. The interface energy is against the bulk semiconductor and the strained contact, whose strain energy is the learned potential's, at the chemical potentials given, which are in the middle of any range that is left free, and against the pure element for any added atoms. That with no reservoir has each cell at the potentials that favour it least, of those that the two crystals allow. A relaxation has settled once its forces are under 0.12 eV/Å and the next step promises under 0.03 eV, or once they are under 0.35 eV/Å and two steps have gained under 0.03 eV.", "check_against_measurements": {"summary": "This method failed its comparison with measurements on such contacts. Against published electron barriers of 13 contacts on GaN and AlN, it was 1.16 eV off (root mean square), though studies of n-type and p-type layers differ by more than that among themselves. Within one study, the difference between two contacts was 1.00 eV off, which is worse than the 0.42 eV of predicting none. AlGaN₂, BN, most compounds and interface energies are unchecked. That comparison came before the search was made to favour stoichiometric faces, and a rerun of most of its cases was still worse than predicting none. The calculated gaps of GaN and AlN are 3.15 and 5.61 eV, against a measured 3.43 (Liu et al., MRS Proceedings) and 6.02 (Physical Review B 82, 075208, 2010). So these values are this method's, and aren't known to be a real contact's.", "properties": {}}, "notes": ["with one cell, the barrier is that of the arrangement found, and another search could give a different one", "every interface is clean and at 0 K; the search lets the outer 3 to 4 Å of each crystal mix, which for a reactive metal can take up most or all of the contact, as that may be only 11 Å thick", "the search is short and can miss the lowest arrangement, and the barriers have no image lowering or band bending", "the k-mesh is shifted to leave out the zone's centre, so states at a band's very edge aren't sampled; a negative barrier means that the Fermi level lies in the band, and its size is rough", "VASP supplied the band edges' small steps from the k-mesh to the true extrema, and the spin–orbit shift", "in choosing the cells, any more or less N than a stoichiometric face has was priced at whichever end of the semiconductor's range of chemical potentials favours it least"], "electron_barrier_eV": 0.98, "hole_barrier_eV": 2.17, "hse06_band_gap_eV": 3.15, "interface_energy_J_per_m2": 2.16, "interface_energy_with_no_reservoir_J_per_m2": 2.47, "values_are": "means over the cells", "cells_without_a_result": 0, "barrier_standard_error_eV": 0.27, "barrier_standard_error_is": "from the 0.27 eV by which such a contact's cells usually scatter", "chemical_potentials_against_the_elements_eV": {"Ga": -0.65, "N": -0.65, "Mo": -0.32, "Si": -0.53}, "cells": [{"contact_face": "(100)", "contact_strains_percent": [6.1, -0.8], "area_angstrom2": 49.7, "formula": "Ga48Mo24N48Si18", "electron_barrier_eV": 0.98, "hole_barrier_eV": 2.17, "interface_energy_J_per_m2": 2.16, "k_mesh": [6, 4, 1], "largest_force_eV_per_angstrom": 0.107, "relaxation_settled": true, "thickest_mixed_layer_angstrom": 0.0, "contact_atoms": 42, "contact_atoms_over_3.6_angstrom_from_the_semiconductors": 28, "structure_from_the_learned_potential": {"lattice_angstrom": [[0.0, 5.194, 0.0], [-9.565, 0.0, 0.0], [-1.595, 2.611, 35.044]], "species": ["Si", "Si", "Mo", "Mo", "Mo", "Mo", "Si", "Si", "Mo", "Mo", "Mo", "Mo", "Si", "Si", "Si", "Ga", "Ga", "N", "N", "Ga", "N", "N", "N", "Ga", "Ga", "N", "Ga", "Ga", "Ga", "N", "N", "Ga", "N", "N", "N", "N", "Ga", "Ga", "Ga", "Ga", "N", "Ga", "N", "Ga", "N", "Ga", "N", "Ga", "N", "Ga", "N", "Ga", "N", "Ga", "N", "Ga", "N", "Ga", "N", "Ga", "N", "Ga", "N", "Ga", "N", "Ga", "N", "Ga", "N", "Ga", "N", "Ga", "N", "Ga", "N", "Ga", "N", "Ga", "N", "Ga", "N", "Ga", "N", "Ga", "N", "Ga", "N", "Ga", "Ga", "Ga", "N", "N", "N", "N", "Ga", "N", "Ga", "N", "Ga", "Ga", "N", "Ga", "Ga", "N", "N", "N", "Ga", "N", "N", "Ga", "Ga", "Si", "Si", "Si", "Mo", "Mo", "Mo", "Mo", "Si", "Si", "Mo", "Mo", "Mo", "Mo", "Si", "Si", "Mo", "Mo", "Si", "Si", "Mo", "Mo", "Mo", "Mo", "Si", "Si", "Mo", "Mo"], "cartesian_positions_angstrom": [[-3.945, 4.504, -15.192], [-3.942, 1.894, -15.175], [-8.553, 4.578, -15.107], [-8.693, 1.939, -15.085], [-1.76, 0.59, -14.574], [-6.105, 3.162, -14.161], [-0.652, 3.547, -13.672], [-7.049, 0.664, -13.341], [-3.058, 3.144, -13.248], [-4.614, 0.546, -13.055], [-9.357, 0.677, -12.528], [-8.136, 3.054, -12.28], [-2.364, 0.594, -12.238], [-5.053, 2.872, -11.852], [-1.25, 2.67, -11.609], [-4.803, 0.113, -10.35], [-7.994, 5.212, -10.23], [-7.964, 3.223, -10.169], [-4.845, 3.253, -10.136], [-1.546, 5.207, -9.978], [-1.527, 3.233, -9.977], [-6.395, 0.631, -9.276], [-3.222, 0.635, -9.211], [-3.231, 2.589, -9.207], [-6.416, 2.581, -9.203], [-9.521, 0.635, -9.121], [-9.464, 2.58, -9.104], [-6.378, 5.188, -7.41], [-3.213, 5.191, -7.358], [-6.385, 3.229, -7.379], [-3.201, 3.233, -7.381], [-9.546, 5.182, -7.287], [-9.545, 3.233, -7.305], [-4.801, 0.638, -6.458], [-1.608, 0.633, -6.442], [-7.944, 0.638, -6.43], [-4.792, 2.594, -6.444], [-1.606, 2.591, -6.436], [-7.948, 2.591, -6.404], [-4.786, 0.002, -4.602], [-4.784, 3.237, -4.612], [-1.598, -0.0, -4.59], [-1.598, 3.238, -4.606], [-7.963, 0.001, -4.585], [-7.967, 3.242, -4.588], [-6.377, 2.599, -3.682], [-6.377, 0.642, -3.682], [-3.188, 2.599, -3.682], [-3.188, 0.642, -3.682], [0.0, 2.599, -3.682], [0.0, 0.642, -3.682], [-3.188, 0.002, -1.841], [-3.188, 3.239, -1.841], [0.0, 0.002, -1.841], [0.0, 3.239, -1.841], [-6.377, 0.002, -1.841], [-6.377, 3.239, -1.841], [-4.783, 2.599, -0.92], [-4.783, 0.642, -0.92], [-1.594, 2.599, -0.92], [-1.594, 0.642, -0.92], [-7.971, 2.599, -0.92], [-7.971, 0.642, -0.92], [-1.594, 0.002, 0.92], [-1.594, 3.239, 0.92], [-7.971, 0.002, 0.92], [-7.971, 3.239, 0.92], [-4.783, 0.002, 0.92], [-4.783, 3.239, 0.92], [-3.188, 2.599, 1.841], [-3.188, 0.642, 1.841], [0.0, 2.599, 1.841], [0.0, 0.642, 1.841], [-6.377, 2.599, 1.841], [-6.377, 0.642, 1.841], [0.0, 0.002, 3.682], [0.0, 3.239, 3.682], [-6.377, 0.002, 3.682], [-6.377, 3.239, 3.682], [-3.188, 0.002, 3.682], [-3.188, 3.239, 3.682], [-1.598, 2.602, 4.603], [-1.596, 0.643, 4.612], [-7.975, 2.599, 4.59], [-7.974, 0.642, 4.606], [-4.774, 2.6, 4.586], [-4.779, 0.647, 4.588], [-4.76, 5.194, 6.405], [-7.982, 5.194, 6.436], [-1.603, 5.198, 6.444], [-4.755, 3.242, 6.43], [-7.984, 3.237, 6.441], [-1.613, 3.242, 6.458], [-6.356, 0.644, 7.306], [-6.357, 2.594, 7.288], [-0.012, 0.645, 7.38], [-0.024, 2.604, 7.357], [-3.197, 0.641, 7.378], [-3.189, 2.601, 7.411], [-6.273, 5.187, 9.106], [-6.332, 3.243, 9.121], [-3.227, 5.192, 9.204], [-0.04, 5.2, 9.206], [-0.032, 3.246, 9.209], [-3.206, 3.242, 9.278], [-7.902, 0.649, 9.98], [-7.922, 2.623, 9.978], [-1.654, 0.672, 10.132], [-4.774, 0.639, 10.17], [-4.806, 2.628, 10.233], [-1.613, 2.726, 10.349], [-7.625, 0.086, 11.611], [-1.855, 0.304, 11.85], [-8.736, 3.202, 12.239], [-4.943, 0.48, 12.279], [-6.164, 3.29, 12.53], [-1.423, 3.157, 13.057], [-9.431, 0.553, 13.25], [-3.858, 3.279, 13.348], [-7.026, 0.975, 13.668], [-2.912, 0.582, 14.164], [-8.139, 3.199, 14.576], [-5.511, 4.555, 15.083], [-5.364, 1.999, 15.111], [-0.755, 4.503, 15.178], [-0.759, 1.919, 15.191], [-8.108, 0.616, 15.95], [-2.897, 3.23, 15.797], [-7.037, 3.217, 16.78], [-3.826, 0.557, 16.622], [-9.525, 3.238, 17.294], [-1.394, 0.632, 17.314], [-6.175, 0.63, 17.73], [-4.741, 3.244, 17.75], [-8.608, 0.558, 18.42], [-2.255, 3.213, 18.266], [-7.677, 3.231, 19.25], [-3.323, 0.616, 19.091]]}, "structure_relaxed_in_r2scan": {"lattice_angstrom": [[0.0, 5.194, 0.0], [-9.565, 0.0, 0.0], [-1.599, 2.643, 35.073]], "species": ["Si", "Si", "Mo", "Mo", "Mo", "Mo", "Si", "Si", "Mo", "Mo", "Mo", "Mo", "Si", "Si", "Si", "Ga", "Ga", "N", "N", "Ga", "N", "N", "N", "Ga", "Ga", "N", "Ga", "Ga", "Ga", "N", "N", "Ga", "N", "N", "N", "N", "Ga", "Ga", "Ga", "Ga", "N", "Ga", "N", "Ga", "N", "Ga", "N", "Ga", "N", "Ga", "N", "Ga", "N", "Ga", "N", "Ga", "N", "Ga", "N", "Ga", "N", "Ga", "N", "Ga", "N", "Ga", "N", "Ga", "N", "Ga", "N", "Ga", "N", "Ga", "N", "Ga", "N", "Ga", "N", "Ga", "N", "Ga", "N", "Ga", "N", "Ga", "N", "Ga", "Ga", "Ga", "N", "N", "N", "N", "Ga", "N", "Ga", "N", "Ga", "Ga", "N", "Ga", "Ga", "N", "N", "N", "Ga", "N", "N", "Ga", "Ga", "Si", "Si", "Si", "Mo", "Mo", "Mo", "Mo", "Si", "Si", "Mo", "Mo", "Mo", "Mo", "Si", "Si", "Mo", "Mo", "Si", "Si", "Mo", "Mo", "Mo", "Mo", "Si", "Si", "Mo", "Mo"], "cartesian_positions_angstrom": [[-3.958, 4.429, -15.19], [-3.953, 1.797, -15.185], [-8.58, 4.48, -15.15], [-8.661, 1.858, -15.111], [-1.775, 0.471, -14.625], [-6.153, 3.129, -14.064], [-0.643, 3.475, -13.689], [-7.065, 0.504, -13.319], [-3.003, 3.048, -13.308], [-4.606, 0.509, -13.064], [-9.375, 0.738, -12.573], [-8.153, 3.065, -12.253], [-2.348, 0.58, -12.263], [-4.925, 2.904, -11.85], [-1.279, 2.725, -11.598], [-4.804, 0.14, -10.359], [-8.045, 5.286, -10.288], [-7.952, 3.274, -10.176], [-4.822, 3.274, -10.13], [-1.541, 5.25, -10.004], [-1.519, 3.267, -9.961], [-6.413, 0.658, -9.293], [-3.22, 0.661, -9.202], [-3.22, 2.607, -9.192], [-6.406, 2.604, -9.218], [-9.536, 0.671, -9.092], [-9.452, 2.61, -9.101], [-6.388, 5.206, -7.435], [-3.212, 5.209, -7.363], [-6.384, 3.247, -7.382], [-3.197, 3.251, -7.367], [-9.547, 5.203, -7.287], [-9.541, 3.255, -7.293], [-4.807, 0.648, -6.46], [-1.611, 0.646, -6.43], [-7.94, 0.65, -6.424], [-4.794, 2.604, -6.448], [-1.601, 2.6, -6.435], [-7.944, 2.601, -6.408], [-4.789, 0.006, -4.612], [-4.784, 3.24, -4.609], [-1.599, 0.003, -4.592], [-1.596, 3.242, -4.599], [-7.962, 0.003, -4.591], [-7.966, 3.244, -4.584], [-6.377, 2.599, -3.682], [-6.377, 0.642, -3.682], [-3.188, 2.599, -3.682], [-3.188, 0.642, -3.682], [0.0, 2.599, -3.682], [0.0, 0.642, -3.682], [-3.188, 0.002, -1.841], [-3.188, 3.239, -1.841], [0.0, 0.002, -1.841], [0.0, 3.239, -1.841], [-6.377, 0.002, -1.841], [-6.377, 3.239, -1.841], [-4.783, 2.599, -0.92], [-4.783, 0.642, -0.92], [-1.594, 2.599, -0.92], [-1.594, 0.642, -0.92], [-7.971, 2.599, -0.92], [-7.971, 0.642, -0.92], [-1.594, 0.002, 0.92], [-1.594, 3.239, 0.92], [-7.971, 0.002, 0.92], [-7.971, 3.239, 0.92], [-4.783, 0.002, 0.92], [-4.783, 3.239, 0.92], [-3.188, 2.599, 1.841], [-3.188, 0.642, 1.841], [0.0, 2.599, 1.841], [0.0, 0.642, 1.841], [-6.377, 2.599, 1.841], [-6.377, 0.642, 1.841], [0.0, 0.002, 3.682], [0.0, 3.239, 3.682], [-6.377, 0.002, 3.682], [-6.377, 3.239, 3.682], [-3.188, 0.002, 3.682], [-3.188, 3.239, 3.682], [-1.6, 2.604, 4.612], [-1.596, 0.645, 4.608], [-7.976, 2.601, 4.592], [-7.974, 0.646, 4.598], [-4.773, 2.601, 4.591], [-4.777, 0.649, 4.583], [-4.756, 5.203, 6.408], [-7.978, 5.203, 6.435], [-1.606, 5.206, 6.448], [-4.752, 3.253, 6.423], [-7.989, 3.248, 6.429], [-1.619, 3.25, 6.46], [-6.352, 0.665, 7.292], [-6.359, 2.614, 7.286], [-0.009, 0.662, 7.366], [-0.024, 2.619, 7.362], [-3.196, 0.657, 7.381], [-3.199, 2.616, 7.435], [-6.265, 5.218, 9.101], [-6.348, 3.279, 9.09], [-3.219, 5.212, 9.218], [-0.033, 5.216, 9.192], [-0.032, 3.269, 9.201], [-3.226, 3.266, 9.292], [-7.897, 0.683, 9.96], [-7.919, 2.666, 10.003], [-1.635, 0.692, 10.128], [-4.764, 0.69, 10.174], [-4.859, 2.701, 10.287], [-1.617, 2.751, 10.358], [-7.657, 0.146, 11.598], [-1.74, 0.323, 11.848], [-8.728, 3.196, 12.262], [-4.966, 0.497, 12.252], [-6.189, 3.358, 12.571], [-1.42, 3.137, 13.062], [-9.384, 0.487, 13.306], [-3.879, 3.131, 13.317], [-7.024, 0.913, 13.685], [-2.968, 0.564, 14.061], [-8.155, 3.104, 14.622], [-5.478, 4.492, 15.108], [-5.396, 1.92, 15.149], [-0.77, 4.431, 15.182], [-0.773, 1.868, 15.189], [-8.146, 0.521, 16.017], [-2.902, 3.163, 15.794], [-7.021, 3.209, 16.803], [-3.777, 0.516, 16.595], [-9.525, 3.162, 17.289], [-1.326, 0.585, 17.357], [-6.108, 0.586, 17.714], [-4.742, 3.166, 17.782], [-8.56, 0.526, 18.476], [-2.239, 3.212, 18.268], [-7.685, 3.172, 19.277], [-3.363, 0.528, 19.053]]}}], "notes_on_the_results": {"notes": ["the search could add or remove atoms at the chemical potentials given, as if from a reservoir, and the interface energy includes what that gained; had the two crystals been their only source, with pure elements left over, the same cells would give 2.47 J/m², or less if those elements reacted in turn"]}, "run_times": ["structure search with the learned potential PET-MAD, 2 runs (138 to 198 atoms): 1,122 to 1,164 s each on 16 vCPUs (AMD EPYC).", "r²SCAN relaxation in our DFT code (138 atoms): 275 s on 16 vCPUs (Intel Xeon).", "r²SCAN single point in our DFT code (138 atoms): 1,211 s on 16 vCPUs (Intel Xeon)."]}